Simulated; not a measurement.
{"formula": "WSF4", "space_group": "Pca2_1", "property": "Bader charges", "method": {"name": "r²SCAN+U+rVV10 (U = 3 eV on W), with Bader's analysis of the density", "program": "our DFT code", "known_error": "In our tests on over 100 crystals, our DFT code's and VASP's mean charges of an element differed by 0.01 e in the median, and by about 0.3 e at most, in perchlorates, where our DFT code's match a calculation with all the electrons."}, "notes": ["Sites are numbered by element in the order of the structure's list, and are given only where an element's atoms differ by 0.05 e or more.", "A Bader charge is not an oxidation state: in a salt it's usually smaller, and in an alloy it also counts how the atoms share the space.", "Our own script averages the atoms' charges, and gives any maximum of the density on a bond between two like atoms of a non-metal or metalloid to those atoms.", "The values leave out spin–orbit coupling.", "The remaining notes are on the crystal's structure and ground state.", "In our tests on five chlorides and bromides, the gap in r²SCAN with a U was up to 1.5 eV too narrow. We have tested no fluoride, whose gap may be several eV too narrow.", "With spin–orbit coupling a gap in r²SCAN+U+rVV10 is usually too narrow, so it needn't be nearer the real one than the gap without."], "caution": "The crystal's structure or ground state is in some doubt; see the notes after the results.", "values": {"mean_charges_e": {"W": 2.94, "S": -0.38, "F": -0.64}, "charges_of_unlike_sites_e": {"F1": -0.62, "F2": -0.63, "F3": -0.64, "F4": -0.62, "F5": -0.7, "F6": -0.61, "F7": -0.61, "F8": -0.7}, "mean_basin_volumes_Å3": {"W": 10.1, "S": 31.9, "F": 15.0}}, "structure": {"cell": {"a": 16.802, "b": 5.161, "c": 9.564}, "sites": [["W", "4a", 0.1241, 0.1512, 0], ["W", "4a", 0.1547, 0.4625, 0.3911], ["S", "4a", 0.0184, 0.026, 0.0934], ["S", "4a", 0.1397, 0.562, 0.6015], ["F", "4a", 0.0629, 0.5899, 0.3104], ["F", "4a", 0.0985, 0.4805, 0.9366], ["F", "4a", 0.1115, 0.1318, 0.3836], ["F", "4a", 0.115, 0.0263, 0.8203], ["F", "4a", 0.1731, 0.3351, 0.1541], ["F", "4a", 0.2128, 0.7325, 0.3174], ["F", "4a", 0.1948, 0.8905, 0.0449], ["F", "4a", 0.2442, 0.2868, 0.898]], "relaxed_in": "r²SCAN+U+rVV10 (U = 3 eV on W)", "starting_structure": "a measured one from the Crystallography Open Database"}, "ground_state": {"method": "r²SCAN+U+rVV10", "program": "our DFT code", "energy_above_hull_meV_per_atom": 45, "magnetic_order": "none"}, "notes_on_the_results": {"notes": ["The remaining notes are on the crystal's structure and ground state.", "Its volume ends 6% smaller and its cell's b ends 6% shorter than in the measured structure from which it began. The calculation leaves out thermal and zero-point expansion.", "The ground state's band edges weren't searched for again with spin–orbit coupling, so its gap with that may be too wide."]}, "run_times": {"this_property": ["Our DFT code, r²SCAN+U+rVV10 single point with Bader charges (48 atoms, 60 k-points): 1.8 min on 16 vCPUs (AMD EPYC)."]}}